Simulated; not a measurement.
{"formula": "RbPdUS3", "space_group": "Cmcm", "property": "magnetic ground state among collinear orders", "method": {"name": "r²SCAN+rVV10", "program": "dft", "known_error": "On compounds of Ce, Yb and the actinides in our tests, it told rightly whether a magnet has a net moment or is an antiferromagnet in 29 of 41, and gave moments to 30 of 43 that have no magnetic order. Its competing phases and elements may have used any of our builds. Put on one zero, their energies agreed within 0.13 meV per atom in nine of ten, but about one magnetic run in fifty ended in another state."}, "notes": ["The moments are spins alone, and a site's is that within a sphere whose radius is about 0.4 of its atom's shortest bond.", "The values with spin–orbit coupling rest on a further run, with no atom moved and the spins started along c. All the others leave it out. A small change in an actinide's spin doesn't show that the coupling matters little.", "A partly filled 5f shell has several states in r²SCAN, and a calculation can end in one that is up to 0.1 eV per atom above the lowest, with another gap and another ranking of the magnetic orders.", "The moments on uranium are the spins alone, without the orbital moment, which opposes the spin and is usually as large or larger. The real moments on uranium, and their order, may be quite different, or they may vanish.", "The fillings of the 5f orbitals in these states weren't compared, so some of the difference between them may not be a coupling of the spins.", "r²SCAN puts the filled 5f levels of uranium too high and the empty ones too low, so the real gap may be much wider than r²SCAN's.", "With spin–orbit coupling a gap in r²SCAN+rVV10 is usually too narrow, so it needn't be nearer the real one than the gap without."], "caution": "Some of these results are doubtful; see the notes after them.", "structure": {"cell": {"a": 4.001, "b": 14.181, "c": 10.209}, "sites": [["Rb", "4c", 0, 0.2584, 0.25], ["Pd", "4c", 0, 0.5425, 0.25], ["U", "4a", 0, 0, 0], ["S", "4c", 0, 0.9446, 0.25], ["S", "8f", 0, 0.3771, 0.5431]], "relaxed_in": "r²SCAN+rVV10", "starting_structure": "a calculated one from the Alexandria database"}, "values": {"magnetic_order": "antiferromagnetic", "kind_of_order_is_decided_in_this_method": true, "net_moment_μB_per_formula_unit": 0.0, "site_moments_μB": {"U": [1.43, -1.43]}, "with_spin_orbit": {"sizes_of_spin_moments_μB": {"U": 1.26}}, "without_it_on_the_same_k_points": {"sizes_of_spin_moments_μB": {"U": 1.43}}, "list_of_orders": [{"order": "the ground state's order (spins opposed in all of the U–U pairs at 3.96 Å, all at 5.10 Å and half at 7.43 Å)", "energy_meV_per_magnetic_atom": -106}, {"order": "spins opposed in all of the U–U pairs at 3.96 Å, half at 5.10 Å and half at 7.43 Å", "energy_meV_per_magnetic_atom": -99}, {"order": "spins opposed in all of the U–U pairs at 3.96 Å, none at 5.10 Å and half at 7.43 Å", "energy_meV_per_magnetic_atom": -93}, {"order": "spins opposed in none of the U–U pairs at 3.96 Å, none at 5.10 Å and all at 7.43 Å", "energy_meV_per_magnetic_atom": -50}, {"order": "parallel spins on U with Pd opposed", "energy_meV_per_magnetic_atom": 0}]}, "ground_state": {"method": "r²SCAN+rVV10", "program": "dft", "energy_above_hull_meV_per_atom": 0}, "notes_on_the_results": {"notes": ["By their coarse meshes of k-points, the list's energies can be several meV off.", "Spins are opposed in all of the U–U pairs at 4.00 Å and in all at 5.10 Å. The spins form alternating (112) layers, 3.1 Å apart. The pairs that S bridges at over 140° are U–S–U at 5.10 Å (146°), all opposed.", "This is the lowest state found from ten collinear starts. The list's distances and energies, per U, are from rougher runs with fewer k-points, on the structure relaxed from parallel spins. With the two compared states relaxed and with the full k-points, this state lies 63 meV per U below the state whose large U spins are parallel. The list leaves out further states, from −35 up. In the list, the states at −50 and 0 are metals."]}}